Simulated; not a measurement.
{"formula": "BaMo4O8(PO4)2", "space_group": "I-42m", "property": "point defect", "of": {"defect": "Ta on Mo's site"}, "method": {"name": "r²SCAN supercell at one k-point, searched from several starting structures in PBEsol, corrected for its size, and set against HSE06's band edges", "program": "VASP 6.6.1, with our DFT code for the band edges and the permittivity, and pydefect 0.10.1 for the correction", "known_error": "Twenty-four acceptors' levels were 0.26 eV from measured ones on average, and mostly too deep; formation energies were 0.5 eV off for Schottky and Frenkel pairs, nearly all in halides, and a like calculation of neutral oxygen vacancies was 0.8 eV off."}, "notes": ["Charges from +1 to −1 were calculated, in a supercell of 92 atoms whose images lie 10.6 Å apart. There, at one mean-value k-point, away from Γ, VASP relaxed nine defect structures with PBEsol, and then, with r²SCAN, the best at each charge that the defect held. A relaxation stops, often at its first step in the second functional, once it is predicted to gain under 4 meV more in the first or 8 meV in the second, and that gain is counted. One that runs out of steps may have up to 50 meV left. The size correction (after Kumagai and Oba) uses a static permittivity of 7.6 to 9.0 by axis.", "Where Ta has a partly filled d or f shell, its levels are less sure, since r²SCAN misplaces such a shell.", "O₂ is taken as no richer than at 1000 K and 1 bar, and all else is at 0 K.", "The remaining notes are on the crystal's structure and ground state.", "The gap in r²SCAN is typically 20 to 30% too narrow, by our tests."], "structure": {"cell": {"a": 7.475, "c": 11.254}, "sites": [["Ba", "2a", 0, 0, 0], ["Mo", "8i", 0.1219, 0.1219, 0.3697], ["P", "4c", 0, 0.5, 0], ["O", "8i", 0.1291, 0.1291, 0.5865], ["O", "8i", 0.1411, 0.1411, 0.2211], ["O", "16j", 0.1144, 0.3744, 0.9222]], "relaxed_in": "r²SCAN", "starting_structure": "a measured one from the Crystallography Open Database"}, "values": {"host_band_gap_eV": 3.21, "stable_charges": [1, 0, -1], "transition_levels": [{"charges": "+1/0", "above_valence_band_eV": 0.96, "below_conduction_band_eV": 2.26}, {"charges": "0/-1", "above_valence_band_eV": 2.6, "below_conduction_band_eV": 0.61}], "formation_energy_with_fermi_level_at_valence_band_top_eV": {"+1": 0.33, "0": 1.28, "-1": 3.89}, "formation_energy_with_fermi_level_in_mid_gap_eV": 1.28, "growth_for_these_energies": {"favours_the_defect": "most", "chemical_potentials_from_elements_at_0_K_eV": {"Ta": -5.89, "Mo": -2.08}, "in_equilibrium_with": ["solid Mo₄O₁₁ from OQMD", "solid MoO₂ from the Materials Project", "solid Ba₂P₂O₇ from the Materials Project", "solid TaO(PO₄) from the Materials Project"]}, "unpaired_electrons": {"+1": 0, "0": 1, "-1": 0}, "capture_of_a_carrier": {"charge_before": -1, "captures": "hole", "zero_phonon_line_eV": 2.6, "relaxation_energy_eV": 1.14, "mean_phonon_energy_meV": 64, "huang_rhys_factor": 18.0, "classical_barrier_to_nonradiative_capture_eV": 0.47, "emission_peak_if_radiative_eV": 1.46, "emission_width_at_300_K_eV": 0.69}}, "ground_state": {"method": "r²SCAN", "program": "our DFT code", "energy_above_hull_meV_per_atom": 0, "magnetic_order": "none"}, "notes_on_the_results": {"notes": ["Aligned by the mean electrostatic potential, HSE06's valence-band top lies 0.63 eV below r²SCAN's, and its conduction-band bottom 0.26 eV above r²SCAN's, whose gap is 2.32 eV with the supercell's settings. Unless it is said below, a deep level stays put while those edges move, so its depth changes by that edge's shift.", "At a charge of −1, it has 5 O at 1.78 to 2.10 Å, where Mo had 5 O at 1.69 to 2.06 Å. At a charge of 0, with one unpaired electron and 81% of the atoms' spin on one Mo, it has 5 O at 1.76 to 2.02 Å, where Mo had 5 O at 1.69 to 2.06 Å. At a charge of +1, it has 5 O at 1.75 to 2.02 Å, where Mo had 5 O at 1.69 to 2.06 Å.", "At a charge of −1 the defect can capture a hole from the valence-band top, which frees 2.60 eV. The atoms then move, by 2.7 amu^½ Å in mass-weighted distance, and give 1.14 eV to phonons, so the emission peaks at 1.46 eV. Of that relaxation, 0.28 eV is the correction for the cell's size, mostly for the ions' polarisation beyond it. The motion and its forces are only those within the cell. By the forces that set off that motion, the phonons' mean energy is 64 meV, and so the Huang–Rhys factor is 18. That makes the band 0.63 eV wide at half its height in the cold, and 0.69 eV at 300 K. The two states' parabolas cross 0.47 eV up, which is the classical barrier to capture without light. Any error in HSE06's gap passes into these energies. Stiff modes rule the phonons' mean energy, so the Huang–Rhys factor is a lower bound. The hole is taken from its band's edge, though by this method it first traps itself in this crystal, by 0.81 eV, which would lower the zero-phonon line by as much. In our tests in GaN, this method's emission peaks were 0.15 to 0.9 eV too low.", "By this method, the last hole at a charge of +1 is bound hardly more deeply, if at all, than one that traps itself in the perfect crystal, which gains 0.81 eV with its self-interaction avoided. So it may belong or pass to the host, and that charge may not be stable. By this method, the last electron at a charge of −1 is bound hardly more deeply, if at all, than one that traps itself in the perfect crystal, which gains 0.57 eV with its self-interaction avoided. So it may belong or pass to the host, and that charge may not be stable. This Ta has no valence electron left to give once the defect's charge is −1, so at +1 the further holes are on the host's atoms. Only the nearest neighbours are listed, so longer bonds may be left out. In such a compound of Mo, HSE06's gap may be too wide as well as too narrow, and the levels' depths err with it. The edges' error also passes into the formation energies of charged states, and of those with a shallow or localised carrier."]}, "run_times": {"this_property": ["Our DFT code, r²SCAN single point (23 atoms, 3×3×3 k-mesh): 10 s on 4 vCPUs (AMD EPYC).", "Our DFT code, HSE06 single point with band energies (23 atoms, 3×3×3 k-mesh, bands at 5 k-points): 2.1 min on 16 vCPUs (AMD EPYC).", "Our DFT code, r²SCAN single point with band energies (23 atoms, 75 k-points, bands at 4 k-points): 17 s on 4 vCPUs (AMD EPYC).", "Our DFT code, r²SCAN DFPT Γ-point phonons, permittivity and Born charges with their ground state (23 atoms, 75 k-points, further k-points of its own for the field's response): 71 s on 16 vCPUs (AMD EPYC).", "pydefect, finite-size charge corrections, 9 runs: 2 to 3 s each on 4 vCPUs (AMD EPYC), summing to 25 s.", "Its runs, timed or not, include those on the perfect crystal, and any on an element, but not those behind its hull of competing phases."]}}